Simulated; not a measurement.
{"formula": "Na4Al3Si3O12", "space_group": "P-43n", "property": "relaxed structure and formation energy", "method": {"name": "r²SCAN", "program": "dft", "known_error": "On oxides and halides in our tests, it missed measured formation enthalpies by 0.07 eV per atom and volumes by 1% on average. Its competing phases and elements may have used any of our builds. Put on one zero, their energies agreed within 0.13 meV per atom in nine of ten, but about one magnetic run in fifty ended in another state."}, "notes": ["The formation energy is relative to bcc Na, fcc Al, diamond Si and O₂ molecules.", "Our list of phases has no other structure of this formula, so none was compared.", "r²SCAN can choose the wrong magnetic order, or give one to a crystal that really has none."], "values": {"formation_energy_eV_per_atom": -2.838, "energy_above_hull_meV_per_atom": 25, "cohesive_energy_eV_per_atom": 5.71, "band_gap_eV": 0.7, "gap_is_direct": false, "least_direct_gap_eV": 0.87, "density_g_per_cm3": 2.14, "volume_Å3_per_atom": 15.83, "magnetic_order": "antiferromagnetic", "kind_of_order_is_decided_in_this_method": true, "net_moment_μB_per_formula_unit": 0.0, "dimensions_of_bonding": 3, "is_polar": false, "nearest_neighbours_Å": {"Si–O": 1.63, "Al–O": 1.75, "Na–O": 2.33}, "neighbours": {"Na": "6 O (3 at 2.33 and 3 at 3.11 Å)", "Al": "4 O at 1.75 Å [AlO₄ tetrahedron]", "Si": "4 O at 1.63 Å [SiO₄ tetrahedron]", "O": "1 Si at 1.63 Å, 1 Al at 1.75 Å (Si–O–Al 137°) and 2 Na at 2.33 and 3.11 Å"}, "shortest_distances_of_other_pairs_Å": {"Al–Si": 3.13, "Na–Al": 3.33, "Na–Si": 3.33}, "lowest_mixture_of_other_formulas": [{"formula": "NaAlSiO4", "space_group": "Pca2_1", "share_of_atoms": 0.716, "formation_energy_eV_per_atom": -2.976, "structure_is_from": "the Materials Project"}, {"formula": "NaAlO2", "space_group": "Pna2_1", "share_of_atoms": 0.136, "formation_energy_eV_per_atom": -2.814, "structure_is_from": "the Materials Project"}, {"formula": "Na2SiO3", "space_group": "Cmc2_1", "share_of_atoms": 0.136, "formation_energy_eV_per_atom": -2.555, "structure_is_from": "the Materials Project"}, {"formula": "Si", "share_of_atoms": 0.011}], "energy_above_that_mixture_meV_per_atom": 25}, "structure": {"cell": {"a": 8.865}, "sites": [["Na", "8e", 0.176, 0.176, 0.176], ["Al", "6c", 0.25, 0.5, 0], ["Si", "6d", 0.25, 0, 0.5], ["O", "24i", 0.0647, 0.3615, 0.6488]], "relaxed_in": "r²SCAN", "before_relaxation": {"source": "a calculated one from the Materials Project", "space_group": "P-43n", "cell": {"a": 8.952}, "sites": [["Na", "8e", 0.176, 0.176, 0.176], ["Al", "6c", 0.25, 0.5, 0], ["Si", "6d", 0.25, 0, 0.5], ["O", "24i", 0.064, 0.361, 0.6492]]}}, "notes_on_the_results": {"notes": ["DFT reaches this structure both by itself and after a learned potential has taken the relaxation's first steps. No distortion of lower symmetry was looked for, except any that an order of spins or orbitals brings, so the crystal may be unstable against one.", "The hull is built from a list of measured and predicted phases of these elements, in the same method. Most of those were relaxed by a learned potential and then loosely by DFT, which in a few left the potential's cell as it was. Unlike the crystal, the competing phases and elements weren't searched for opposed orders of spins that no one atom holds, which could lower some of them.", "The relaxed crystal is itself among the listed phases, one from the Materials Project, and the Materials Project or the COD lists a sample in its space group.", "Each spin is spread over several atoms or lies between them. The spin density's absolute value adds up to 0.91 μB per formula unit, and the moments within atomic spheres, without their signs, to 0.04. The state that counts as parallel spins has a net moment of 1.00 μB per formula unit.", "The band gap is indirect, from R to X. The least direct gap lies at X."]}, "run_times": {"relaxation_and_ground_state": ["The learned potential PET-MAD, first guess at the structure, which DFT may not use (44 atoms): 12 s on 4 vCPUs (AMD EPYC).", "r²SCAN single point, 13 runs: from 15 s (44 atoms, 3×3×3 k-mesh, spin-polarised) to 6.3 min (44 atoms, 128 k-points, spin-polarised) on 16 vCPUs, summing to 24 min.", "r²SCAN single point, 12 runs: from 23 s (44 atoms, 32 k-points, light settings) to 11 min (88 atoms, 4×4×4 k-mesh, spin-polarised) on 4 vCPUs, summing to 50 min.", "r²SCAN relaxation, 4 runs (44 atoms): from 23 s (3×3×3 k-mesh, spin-polarised, 4 steps) to 30 s (32 k-points, spin-polarised, 6 steps) on 16 vCPUs (AMD EPYC), summing to 1.8 min.", "r²SCAN single point with band energies, 2 runs (44 atoms, 128 k-points, spin-polarised): 76 s (bands at 8 k-points) and 80 s (bands at 23 k-points) on 16 vCPUs (Intel Xeon).", "Together these used 11 vCPU-hours."]}}